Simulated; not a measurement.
{"reaction": "[CaF2]2 → 2 CaF2", "what": "Splitting the dimer of calcium difluoride, in the gas", "about": "Each species is calculated as one uncharged molecule in vacuum, in its lowest form found, whatever its form in a real solid, liquid or vapour. Molecules are chosen to fill series, and some have never been made.", "series": ["Splitting the dimer of MF2, in the gas", "Splitting the dimer of CaZ2, in the gas"], "method": {"program": "The DFT code, in Gaussian basis sets, with all electrons and scalar relativity (X2C).", "structures": "Shapes, conformers and spins were searched with the learned potential OrbMol-v2. The lowest few of each spin were then relaxed in PBE0-D3(BJ), which also gave the harmonic vibrations. That used x2c-TZVPPall on C and H, and the energies' basis on other atoms.", "energies": "Single points on those structures, each with a search for lower electronic states, in x2c-TZVPPall (quadruple zeta from K on) with added diffuse functions, and with no counterpoise correction. Open shells are unrestricted, and so is a singlet where that lowers it. Each species has the spin that is lowest in ωB97M-V, which is the main method. ωB97M(2) is a double hybrid.", "CCSD(T)": "On restricted Hartree–Fock orbitals, in x2c-TZVPPall, plus MP2's change on going to x2c-QZVPPall with added diffuse functions. Hf to Hg instead have cc-pwCVTZ-PP and cc-pwCVQZ-PP, with core potentials. The valence is correlated, with any shells just under it, and the rest is frozen. It isn't extrapolated to a complete basis.", "thermal_terms": "An ideal gas at 1 bar, of rigid rotors with PBE0-D3(BJ)'s unscaled harmonic vibrations. The entropy of modes under about 100 cm⁻¹ is damped by Grimme's formula. Only one conformer counts, so entropies and free energies of floppy molecules are rough. All the methods share these terms, and the spin–orbit shift.", "charges_and_bond_orders": "Intrinsic charges and spin populations come from the DFT code's own form of intrinsic atomic orbitals, and bond orders are Wiberg–Mayer indices in similar orbitals.", "spin_orbit_coupling": "Only degenerate radicals' first-order lowering is counted, from their PBE0 orbitals, or for a free atom from the DFT code's built-in PBE atom."}, "check_against_measurements": "This reaction counts as unchecked, as the check had too few cases like it. On 20 measured enthalpies of splitting dimers (halides of Li, Na, K, Al, Ga, In, Sn and Fe, and Al2Me6), ωB97M-V is off by a mean of 5 kJ/mol (3.1%), and passes the marks that were set beforehand.", "check_of_the_search": "Of 139 random reactions that were searched again, with 2.5 times the effort and other random starts, 0 of 263 species and 2 of 32 saddles came out over 4 kJ/mol lower. The largest fall in a barrier was 41 kJ/mol (13%). The reaction enthalpies moved by a mean of 0.1 kJ/mol (0.04%). That leaves out 1 whose repeat hadn't ended.", "products_less_reactants": {"enthalpy_at_298_K_kJ_per_mol": {"ωB97M-V": 269.3, "PBE0-D3(BJ)": 260.2, "r²SCAN-D4": 272.7, "ωB97M(2)": 273.9, "CCSD(T)": 286.2}, "agreement": "The 5 values agree on its sign. They span 26 kJ/mol, or 10% of ωB97M-V's.", "its_parts_kJ_per_mol": {"ωB97M-V electronic energy": 274.8, "spin–orbit shift": 0.0, "PBE0-D3(BJ) zero-point energy": -7.1, "heating to 298 K": 1.5}, "PBE0-D3(BJ)_entropy_at_298_K_J_per_mol_K": 179, "ωB97M-V_Gibbs_energy_at_1_bar_kJ_per_mol": {"298 K": 216, "500 K": 180, "700 K": 147}, "D3(BJ)_dispersion's_part_of_PBE0's_value_kJ_per_mol": 6.4}, "ceilings_on_the_rate": {"method": "A rough ceiling, as no path was searched: the equilibrium constant, times the rate at which the two products would rejoin if every collision of hard spheres 5 Å across did so, and at most kT/h. A barrier to rejoining, a change of spin or the need to line up makes the real rate lower, perhaps by powers of ten. It's the forward rate alone, in the high-pressure limit, so a small molecule at a reactor's pressure can be far slower, and a surface far faster. The rates aren't checked against measurements, and an error of 10 kJ/mol changes one 8-fold at 300 °C. The methods share their entropies, whose error can be tenfold too, and isn't in the spread.", "200 °C": {"log10_of_the_rate_per_s": {"ωB97M-V": -11.0, "PBE0-D3(BJ)": -9.9, "r²SCAN-D4": -11.3, "ωB97M(2)": -11.5, "CCSD(T)": -12.8}, "spread_across_methods_in_powers_of_ten": 2.9, "in_ωB97M-V": {"set_by": "the products' parting", "ΔH_kJ_per_mol": 267, "log10_of_the_prefactor_of_exp(−ΔH/RT)_per_s": 18.5}}, "300 °C": {"log10_of_the_rate_per_s": {"ωB97M-V": -5.9, "PBE0-D3(BJ)": -5.0, "r²SCAN-D4": -6.2, "ωB97M(2)": -6.3, "CCSD(T)": -7.4}, "spread_across_methods_in_powers_of_ten": 2.4, "in_ωB97M-V": {"set_by": "the products' parting", "ΔH_kJ_per_mol": 265, "log10_of_the_prefactor_of_exp(−ΔH/RT)_per_s": 18.3}}, "400 °C": {"log10_of_the_rate_per_s": {"ωB97M-V": -2.3, "PBE0-D3(BJ)": -1.6, "r²SCAN-D4": -2.6, "ωB97M(2)": -2.7, "CCSD(T)": -3.6}, "spread_across_methods_in_powers_of_ten": 2.0, "in_ωB97M-V": {"set_by": "the products' parting", "ΔH_kJ_per_mol": 263, "log10_of_the_prefactor_of_exp(−ΔH/RT)_per_s": 18.1}}}, "species": [{"species": "[CaF2]2", "name": "calcium difluoride dimer", "formula": "Ca2F4", "spin": "singlet", "starts_relaxed": {"by the learned potential": 56, "by DFT, until clearly higher": 4}, "in_PBE0-D3(BJ)": {"bonds_to_the_centre": [{"ligand": "F", "count": 3, "binds": "bridging", "distances_Å": {"Ca–F": [2.071, 2.287]}, "sum_of_those_bonds'_orders": 0.33, "ligand's_intrinsic_charge_e": -0.93}, {"ligand": "F", "count": 1, "distances_Å": {"Ca–F": 1.995}, "bond_order": 0.29, "relaxed_force_constant_N_per_m": 222, "ligand's_intrinsic_charge_e": -0.96}], "angles_degrees": {"F–Ca–F": [84]}, "distance_between_the_centres_Å": 2.955, "bond_order_between_the_centres": 0.0, "centre's_charge_e": {"intrinsic": 1.87, "Bader": 1.64}, "dipole_moment_D": 10.48, "highest_filled_level_eV": -8.36, "orbital_gap_eV": 6.48, "zero_point_energy_kJ_per_mol": 21.3, "entropy_at_298_K_J_per_mol_K": 368, "strongest_harmonic_infrared_bands_[cm⁻¹,km/mol]": [[206, 107], [330, 115], [437, 322], [514, 180], [559, 171]], "atoms_Å": "Ca 0.000 0.000 0.000; F 0.906 -0.731 1.713; F 1.726 -0.667 -0.931; Ca 2.813 0.215 0.877; F 4.712 0.361 1.473; F 1.132 1.689 0.391"}}, {"species": "CaF2", "name": "calcium difluoride", "formula": "CaF2", "spin": "singlet", "starts_relaxed": {"by the learned potential": 8, "by DFT, until clearly higher": 3}, "in_PBE0-D3(BJ)": {"bonds_to_the_centre": [{"ligand": "F", "count": 2, "distances_Å": {"Ca–F": 1.987}, "bond_order": 0.29, "relaxed_force_constant_N_per_m": 225, "ligand's_intrinsic_charge_e": -0.96}], "angles_degrees": {"F–Ca–F": [145]}, "centre's_charge_e": {"intrinsic": 1.92, "Bader": 1.67}, "dipole_moment_D": 4.15, "highest_filled_level_eV": -8.97, "orbital_gap_eV": 7.29, "zero_point_energy_kJ_per_mol": 7.1, "entropy_at_298_K_J_per_mol_K": 274, "strongest_harmonic_infrared_bands_[cm⁻¹,km/mol]": [[519, 30], [592, 326]], "atoms_Å": "Ca 0.000 0.000 0.000; F 1.927 0.351 0.334; F -1.628 0.636 -0.944"}}], "notes_on_the_results": {"remarks": ["The dimer is bridged by 3 F."]}, "run_times": ["search over shapes, conformers and spins, with the learned potential OrbMol-v2, 2 runs (3 to 6 atoms): 11 to 44 s each on 4 vCPUs (AMD EPYC).", "PBE0-D3(BJ) relaxations and vibrations, in the DFT code, 2 runs (3 to 6 atoms): 42 to 214 s each on 4 vCPUs (AMD EPYC).", "single points in four functionals, with PBE0's charges and bond orders, in the DFT code, 2 runs (3 to 6 atoms): 23 to 51 s each on 4 vCPUs (AMD EPYC).", "CCSD(T) in a triple-zeta basis, and MP2 in a quadruple-zeta one, in the DFT code (6 atoms): 41 s on 8 vCPUs (AMD EPYC).", "CCSD(T) in a triple-zeta basis, and MP2 in a quadruple-zeta one, in the DFT code (3 atoms): 7 s on 4 vCPUs (AMD EPYC)."]}